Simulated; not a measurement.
{"title": "SiH₂* → SiH* + H*, bridging neighbouring atoms of two dimers in one row (Ge and Ge) on Ge(001)-2×1", "sort": "decomposition of an adsorbed fragment", "process": "epitaxy on Ge from the vapour, or its doping, pretreatment or contamination", "equation": "SiH₂* → SiH* + H*", "surface": "Ge(001)-2×1: rows of dimers, eight to a cell. It is clean but for the reacting site. The site is neighbouring atoms of two dimers in one row (Ge and Ge), which the group bridges. In the equation, * marks a group on the surface.", "series": [{"series": "decomposition of an adsorbed fragment, as the crystal changes (reaction: SiH₂* → SiH* + H*; face: (001)-2×1; cover of the other sites: none; site: neighbouring atoms of two dimers in one row, bridged)", "what_changes": "the crystal", "here": "Ge, bridging neighbouring atoms of two dimers in one row (Ge and Ge)"}, {"series": "decomposition of an adsorbed fragment, as the site changes (reaction: SiH₂* → SiH* + H*; crystal: Ge; face: (001)-2×1; cover of the other sites: none)", "what_changes": "the site", "here": "bridging neighbouring atoms of two dimers in one row (Ge and Ge)"}, {"series": "decomposition of an adsorbed fragment, as the reaction changes (crystal: Ge; face: (001)-2×1; cover of the other sites: none; bridging neighbouring atoms of two dimers in one row (Ge and Ge))", "what_changes": "the reaction", "here": "SiH₂* → SiH* + H*"}, {"series": "decomposition of an adsorbed fragment, as the site's atoms change (reaction: SiH₂* → SiH* + H*; crystal: Ge; face: (001)-2×1; cover of the other sites: none; site: neighbouring atoms of two dimers in one row, bridged)", "what_changes": "the site's atoms", "here": "bridging neighbouring atoms of two dimers in one row (Ge and Ge)"}, {"series": "decomposition of an adsorbed fragment, as the strain changes (reaction: SiH₂* → SiH* + H*; crystal: Ge; face: (001)-2×1; cover of the other sites: none; bridging neighbouring atoms of two dimers in one row (Ge and Ge))", "what_changes": "the strain", "here": "none"}], "method": {"slab": "The slab has 7 atomic layers, and was built at the bulk's r²SCAN+rVV10 lattice constants. Its lowest two layers are held, as is the underside's ending of H. The top's reconstruction and cover were chosen, and weren't tested against others. For this record DFT relaxed all but the 64 held atoms of the slab's 147 (Ge₁₁₂SiH₃₄), in a periodic cell of 16.00 by 16.00 Å at 90° (2.56 nm²) that is 25 Å high.", "dft": "Plane-wave PAW DFT in our DFT code, with a cutoff of 510 eV (around which the plane waves fade out), the single k-point (0.25, 0.25), Gaussian smearing of 0.02 eV and a dipole correction. Structures were converged on r²SCAN+rVV10's own forces, to 0.03 eV/Å unless a doubt says otherwise, by our optimiser, in which a learned potential only chooses the next point. Each energy is then a single point with a search for lower electronic states, magnetic ones included. The values in HSE06-D3(BJ), rev-vdW-DF2 and RPBE are such single points on r²SCAN+rVV10's structures, and not those methods' own minima or saddles. RPBE has no dispersion term, so can put a state that dispersion binds, as it does a large adsorbed molecule, far too high.", "search": "Paths were searched with the potential PET-MAD (PET-MAD-S 1.6, learned from r²SCAN without spin), with D3(BJ) added. From 4 choices of reacting atoms it relaxed 100 poses with the bonds half made, tried to climb from 6 of them to saddles, and drove the bonds from 10 other starts, and found 14 paths, repeats included. The choices were of these sorts: the group's H moves to a surface Ge atom that is bonded to its site; the group's H moves to a surface Ge atom that is three or more bonds from its site. 3 of the lowest paths were then tried in DFT. The record gives one that runs downhill from the gas if there is one, and otherwise the lowest, preferring those without side reactions. Each saddle has a negative curvature in DFT, and was followed down on both sides. A lower path, or another reaction altogether, may exist.", "zero_point_terms": "They are harmonic, from the vibrations of 8 atoms at and around the reacting bonds, with all the others held. Each is for r²SCAN+rVV10's own states, and needn't suit a method whose value is between others. ", "warnings": "The optimiser's points go through the program's interface for dynamics, which can warn of a trajectory's energy whenever the search jumps to an unrelated structure. A real change of electronic state at a given structure shows against its single point, and is then listed as a doubt."}, "known_errors": ["This sort of step missed our check against measurements. Against a barrier that we estimated from the measured lifetime of SiH₃ on Si(001) and an assumed prefactor, with zero-point terms added and the lowest of our mechanisms, r²SCAN+rVV10 was 0.34 eV too low (36% of its size). On the same structures the error was 0.34 eV (37%) in HSE06-D3(BJ), 0.53 eV (56%) in rev-vdW-DF2, 0.40 eV (43%) in RPBE.", "In 94 random steps of this kind, a second search with two to four times the tries found a path more than 0.1 eV lower, or one with no barrier, in 6, where barriers averaged 1.0 eV. Six slower ones hadn't ended, and neither search can find a mechanism that wasn't among its routes.", "On our structures, mostly of non-metals, VASP's single points repeated 133 of r²SCAN+rVV10's barriers to 0.008 eV on average (1% of their mean size), and 159 reaction energies to 0.012 eV (1%). A finer k-mesh moved such values by under 0.01 eV on average (under 1%), and by 0.17 eV at most.", "Energies are electronic ones, extrapolated to no smearing, with no zero-point, thermal or entropy terms and no spin–orbit coupling. They hold for this slab and coverage, and the slab's size wasn't varied for this case."], "reacting_bonds": {"site_and_mechanism": "the group's H moves to a surface Ge atom that is bonded to its site", "bonds_to_form": ["H147–Ge12"], "bonds_to_break": ["Si145–H147"]}, "outcome": "One saddle was found on the path.", "values": [{"quantity": "barrier", "definition": "The energy of the saddle less that of the surface before the step.", "eV": {"r²SCAN+rVV10": 1.12, "HSE06-D3(BJ)": 1.17, "rev-vdW-DF2": 1.06, "RPBE": 1.13}, "agreement": "The slab's 3 methods with dispersion span 0.11 eV, or 10% of r²SCAN+rVV10's value.", "zero_point_term_to_add_eV": {"r²SCAN+rVV10": -0.09}}, {"quantity": "reverse barrier", "definition": "The energy of the saddle less that of the path's end.", "eV": {"r²SCAN+rVV10": 0.74, "HSE06-D3(BJ)": 0.75, "rev-vdW-DF2": 0.65, "RPBE": 0.64}, "agreement": "The slab's 3 methods with dispersion span 0.10 eV, or 14% of r²SCAN+rVV10's value.", "zero_point_term_to_add_eV": {"r²SCAN+rVV10": -0.06}}, {"quantity": "reaction energy", "definition": "The energy of the path's end less that of the surface before the step. It's negative where the step releases energy. The product is the minimum in which this path ends, and may not be the lowest.", "eV": {"r²SCAN+rVV10": 0.38, "HSE06-D3(BJ)": 0.42, "rev-vdW-DF2": 0.41, "RPBE": 0.5}, "agreement": "The slab's 3 methods with dispersion agree on the sign, and span 0.04 eV, or 11% of r²SCAN+rVV10's value. RPBE, without dispersion, has the same sign as r²SCAN+rVV10.", "zero_point_term_to_add_eV": {"r²SCAN+rVV10": -0.03}}, {"quantity": "reaction energy to the lowest product found", "definition": "The same equation's energy, to the lowest product of a separate search over sites and conformers, which a learned potential proposed and DFT relaxed. No path to that product was calculated. This case's series take this value. Its route or site, before it relaxed: the group's H moves to a surface Ge atom that is bonded to its site. In it Ge12 is bonded to H147, Ge28, Ge24 and Ge11; Si145 is bonded to H146, Ge11, Ge15 and Ge27; H147 is bonded to Ge12.", "eV": {"r²SCAN+rVV10": -0.26, "HSE06-D3(BJ)": -0.22, "rev-vdW-DF2": -0.13, "RPBE": -0.06}, "agreement": "The slab's 3 methods with dispersion agree on the sign, and span 0.13 eV, or 50% of r²SCAN+rVV10's value. RPBE, without dispersion, has the same sign as r²SCAN+rVV10."}], "rate_constants": {"about": "log₁₀ of rates in s⁻¹ over one saddle at one site, by harmonic transition-state theory. Each takes its method's energies, and r²SCAN+rVV10's quantum vibrations of the atoms that the zero-point terms cover, with those under 50 cm⁻¹ raised to that. The spread is that of the methods with dispersion. It isn't the whole error, since tunnelling, other paths, anharmonic motion and the other atoms' entropy are left out. None is given where a barrier is too low for the theory, or from a molecule that the method binds by under 3kT. They haven't been checked against measurements, and aren't rates of growth or etching.", "tables": [{"of": "From the surface before the step over the saddle.", "rates": [{"celsius": 300, "log10_per_second": {"r²SCAN+rVV10": 3.9, "HSE06-D3(BJ)": 3.4, "rev-vdW-DF2": 4.4, "RPBE": 3.7}, "spread_in_decades": 1.0}, {"celsius": 400, "log10_per_second": {"r²SCAN+rVV10": 5.3, "HSE06-D3(BJ)": 4.9, "rev-vdW-DF2": 5.7, "RPBE": 5.1}, "spread_in_decades": 0.8}, {"celsius": 500, "log10_per_second": {"r²SCAN+rVV10": 6.3, "HSE06-D3(BJ)": 6.0, "rev-vdW-DF2": 6.7, "RPBE": 6.2}, "spread_in_decades": 0.7}]}, {"of": "Backwards from the path's end over the saddle. ", "rates": [{"celsius": 300, "log10_per_second": {"r²SCAN+rVV10": 6.8, "HSE06-D3(BJ)": 6.7, "rev-vdW-DF2": 7.5, "RPBE": 7.7}, "spread_in_decades": 0.8}, {"celsius": 400, "log10_per_second": {"r²SCAN+rVV10": 7.7, "HSE06-D3(BJ)": 7.6, "rev-vdW-DF2": 8.4, "RPBE": 8.5}, "spread_in_decades": 0.8}, {"celsius": 500, "log10_per_second": {"r²SCAN+rVV10": 8.4, "HSE06-D3(BJ)": 8.3, "rev-vdW-DF2": 9.0, "RPBE": 9.1}, "spread_in_decades": 0.7}]}]}, "states": {"about": "All of these are r²SCAN+rVV10's, unless a key names another method. An atom's number is its place in the cell, and a bonded neighbour is any atom within about 1.3 times the sum of the covalent radii, which at a saddle can be a mere contact. Energies count from the surface before the step, with any arriving gas far away. An imaginary wavenumber is from DFT's curvature along a direction that the optimiser's model gave, so its size is a lower limit. Stiff vibrations are the harmonic ones above 1300 cm⁻¹, of the atoms around the reacting bonds alone. Bader's charges are left out where their basins were doubtful, and on a slab with covalent bonds between like atoms, where their signs can mislead. Löwdin's are on another scale, and are too positive by the electrons that their orbitals miss, as their mean shows. A slab's gap and edges are those of the whole thin slab at its k-points, surface states and underside included, so they aren't the material's own. Those points omit Γ, so they can overstate even the slab's gap, and serve only to compare states. The dipole is the whole cell's, and is positive where its positive end is on top.", "in_order": [{"state": "the surface before the step", "is": "a minimum", "energy_eV": 0.0, "lengths_Å": {"H147–Ge12": 4.76, "Si145–H147": 1.49}, "stiff_vibrations_per_cm": [2147, 2171], "bonded_neighbours_Å": {"Ge12": "Ge28 2.42, Ge24 2.43, Ge11 2.49", "Si145": "H147 1.49, H146 1.49, Ge15 2.46, Ge11 2.47", "H147": "Si145 1.49"}, "loewdin_charges_e": {"Ge12": 0.2, "Si145": 0.38, "H147": -0.06, "mean of all atoms": 0.03}, "gap_eV": {"r²SCAN+rVV10": 0.7, "HSE06-D3(BJ)": 1.05}, "band_edges_from_the_vacuum_eV": {"r²SCAN+rVV10": {"highest_filled": -5.07, "lowest_empty": -4.37}, "HSE06-D3(BJ)": {"highest_filled": -5.17, "lowest_empty": -4.12}}, "dipole_e_Å": -0.06}, {"state": "the path's start", "is": "a minimum", "energy_eV": 0.0, "lengths_Å": {"H147–Ge12": 4.76, "Si145–H147": 1.49}}, {"state": "the saddle", "is": "a saddle", "energy_eV": 1.12, "lengths_Å": {"H147–Ge12": 1.66, "Si145–H147": 2.11}, "angles_deg": {"Si145–H147–Ge12": 103}, "imaginary_wavenumber_per_cm": 539, "stiff_vibrations_per_cm": [1519, 2085], "bonded_neighbours_Å": {"Ge12": "H147 1.66, Ge28 2.45, Ge11 2.52, Ge24 2.56, Si145 2.98", "Si145": "H146 1.50, Ge11 2.37, Ge15 2.56, Ge12 2.98", "H147": "Ge12 1.66"}, "loewdin_charges_e": {"Ge12": 0.1, "Si145": 0.41, "H147": -0.04, "mean of all atoms": 0.03}, "gap_eV": {"r²SCAN+rVV10": 0.71, "HSE06-D3(BJ)": 1.03}, "dipole_e_Å": -0.01}, {"state": "the path's end", "is": "a minimum", "energy_eV": 0.38, "lengths_Å": {"H147–Ge12": 1.54, "Si145–H147": 3.99}, "stiff_vibrations_per_cm": [1978, 2045], "bonded_neighbours_Å": {"Ge12": "H147 1.54, Ge24 2.45, Ge28 2.46, Ge11 2.51", "Si145": "H146 1.52, Ge11 2.45, Ge15 2.51, Ge27 2.74", "H147": "Ge12 1.54"}, "loewdin_charges_e": {"Ge12": 0.1, "Si145": 0.13, "H147": -0.02, "mean of all atoms": 0.03}, "gap_eV": {"r²SCAN+rVV10": 0.72, "HSE06-D3(BJ)": 1.07}, "dipole_e_Å": -0.14}]}, "structures": {"about": "Positions in Å of the reacting groups and the atoms that hold them, with the vacuum along +z. The slab is periodic in its plane, so two bonded atoms may be printed a cell apart. The minima and saddles are r²SCAN+rVV10's.", "the path's start": "Ge11 8.70 8.24 15.33; Ge12 11.15 8.04 14.88; Ge15 8.84 11.77 15.35; Ge24 11.90 5.85 14.14; Ge27 8.17 10.04 13.74; Ge28 11.93 10.18 14.05; Si145 8.02 10.03 16.88; H146 6.53 9.94 16.85; H147 8.45 9.94 18.31", "the saddle": "Ge11 8.62 8.11 15.12; Ge12 11.14 8.19 15.14; Ge15 9.06 11.69 15.33; Ge24 11.85 5.90 14.24; Ge27 8.14 10.04 13.75; Ge28 11.90 10.19 13.95; Si145 9.18 9.63 16.85; H146 9.34 9.37 18.32; H147 11.11 8.81 16.69", "the path's end": "Ge11 8.86 8.03 15.24; Ge12 11.37 7.99 15.26; Ge15 8.90 11.99 15.16; Ge24 11.89 5.89 14.12; Ge27 8.20 9.99 13.84; Ge28 11.95 10.12 14.18; Si145 8.30 10.01 16.58; H146 9.81 9.98 16.84; H147 11.73 7.97 16.76"}, "run_times": ["relaxations with the learned potential PET-MAD and D3(BJ) (147 atoms): 70 s on 8 vCPUs (AMD EPYC).", "r²SCAN+rVV10 relaxation in our DFT code, with the learned potential PET-MAD choosing the steps, 8 runs (147 to 149 atoms): 166 to 1,289 s each on 16 vCPUs (AMD EPYC, Intel Xeon).", "r²SCAN+rVV10 single point in our DFT code, with a search for lower electronic states, 9 runs (147 atoms): 210 to 1,297 s each on 16 vCPUs (AMD EPYC, Intel Xeon).", "search for the step's paths with the learned potential PET-MAD and D3(BJ) (147 atoms): 996 s on 16 vCPUs (AMD EPYC).", "r²SCAN+rVV10 search for saddles and their ends in our DFT code, with the learned potential PET-MAD choosing the steps (147 atoms): 2,387 s on 16 vCPUs (AMD EPYC).", "rev-vdW-DF2 single point in our DFT code, with a search for lower electronic states, 2 runs (147 atoms): 194 to 319 s each on 16 vCPUs (AMD EPYC).", "RPBE single point in our DFT code, with a search for lower electronic states, 2 runs (147 atoms): 204 to 252 s each on 16 vCPUs (AMD EPYC).", "HSE06-D3(BJ) single point in our DFT code, with a search for lower electronic states (147 atoms): 38 s on one H200.", "rev-vdW-DF2 single points on 2 structures in our DFT code, with a search for lower electronic states (147 atoms): 536 s on 16 vCPUs (AMD EPYC).", "RPBE single points on 2 structures in our DFT code, with a search for lower electronic states (147 atoms): 469 s on 16 vCPUs (AMD EPYC).", "HSE06-D3(BJ) single points on 2 structures in our DFT code, with a search for lower electronic states (147 atoms): 68 s on one H200.", "r²SCAN+rVV10 force constants by finite differences in our DFT code, 3 runs (147 atoms): 1,493 to 1,668 s each on 16 vCPUs (AMD EPYC).", "search for the lowest product with the learned potential PET-MAD and D3(BJ) (147 atoms): 429 s on 16 vCPUs (AMD EPYC).", "a run of our DFT code that needed more memory (147 atoms): 548 s on 16 vCPUs (AMD EPYC).", "HSE06-D3(BJ) single point in our DFT code, with a search for lower electronic states (147 atoms): 882 s on 32 vCPUs (AMD EPYC)."]}